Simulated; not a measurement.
{"formula": "RhPt2Zn", "space_group": "P4/mmm", "property": "Bader charges", "method": {"name": "r²SCAN, with Bader's analysis of the density", "program": "our DFT code", "known_error": "In our tests on over 100 crystals, our DFT code's and VASP's mean charges of an element differed by 0.01 e in the median, and by about 0.3 e at most, in perchlorates, where our DFT code's match a calculation with all the electrons."}, "notes": ["A Bader charge is not an oxidation state: in a salt it's usually smaller, and in an alloy it also counts how the atoms share the space.", "Our own script averages the atoms' charges, and gives any maximum of the density on a bond between two like atoms of a non-metal or metalloid to those atoms.", "Electrons between the atoms, as in an electride, count as an atom's unless the density has a maximum there.", "The values leave out spin–orbit coupling."], "values": {"mean_charges_e": {"Rh": 0.0, "Pt": -0.37, "Zn": 0.74}, "mean_basin_volumes_Å3": {"Rh": 14.5, "Pt": 16.6, "Zn": 9.8}}, "structure": {"cell": {"a": 3.83, "c": 3.928}, "sites": [["Rh", "1a", 0, 0, 0], ["Pt", "2e", 0, 0.5, 0.5], ["Zn", "1c", 0.5, 0.5, 0]], "relaxed_in": "r²SCAN", "starting_structure": "a calculated one from the Alexandria database"}, "ground_state": {"method": "r²SCAN", "program": "our DFT code", "energy_above_hull_meV_per_atom": 37, "magnetic_order": "none"}, "notes_on_the_results": {"notes": ["The remaining notes are on the crystal's structure and ground state.", "The crystal lies 37 meV per atom above another structure of this formula, one from Alexandria in space group Cmmm."]}, "run_times": {"this_property": ["Our DFT code, r²SCAN single point with Bader charges (4 atoms, 3,456 k-points): 26 s on 4 vCPUs (Intel Xeon)."]}}